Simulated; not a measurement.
{"material": "ZrO2 with Bi on 12.5% of the cation sites and compensating vacancies on 3.12% of the O sites, stress-free", "series": ["ZrO2 with 4 X on cation sites and 2 anion vacancies, in a cell of 32 formula units, stress-free: the element X changes", "Fluorite oxides with 4 Bi on cation sites and 2 anion vacancies, in a cell of 32 formula units, stress-free: the host changes", "ZrO2 with 2n Bi on cation sites and n anion vacancies, in a cell of 32 formula units, stress-free: the number n changes"], "method": "Plane-wave PAW DFT in our DFT code, with static nuclei, in a neutral periodic cell of 32 formula units, Zr28Bi4O62. Structures were searched with the learned potential PET-MAD, which also proposed the steps, and relaxed on r²SCAN+rVV10's forces at the k-point (¼, ¼, ¼). Values in r²SCAN, PBEsol and LDA are each relaxed again in that functional, on its own lattice, and HSE06's are single points on the r²SCAN+rVV10 structures. Energies, gaps and charges are taken on four k-points that include Γ, after a search for lower electronic states, which also tries spin in the main method, and in the others if the gap is narrow. A gap is between the last filled and the first empty level there, a defect's included. The smooth cutoff is centred at 570 eV, or 510 eV in HSE06. The cell's edges are free and its angles held. The polar phase's long axis is a, its polar and spacer layers alternate along b, and its polar axis is c. Space groups are those of the pure oxides. The starting state was tested for a plateau by relaxing its atoms further, towards 0.001 eV/Å, and then its cell if they moved, and any fall of over 0.5 meV per formula unit was kept. The reversed states and any minimum on a route weren't tested so. The cations are in one fixed quasi-random arrangement. Coordinations are Hoppe's effective ones, with their weighted bond lengths. The dopants' and vacancies' sites aren't searched again in the reversed state, so it can differ in energy. Uniform reversal is a climbing elastic band on which the rows of anions along c are held in step, as is the ions' net shift along a and b. The atoms are otherwise free. A barrier is its top over the starting state. That top wasn't tested for a second unstable direction, so a lower way may lie beside it. The polarisation is half the charge that a reversal moves along c, by Berry phases. Those phases, and the images' and the reversed state's energies, are at (¼, ¼, ¼). The steepest slope is the field along c at which the band's own path would run downhill throughout. Nothing is relaxed in a field, so it only estimates the intrinsic coercive field. Real films switch by nuclei and moving walls, at lower fields. The free path holds no atoms, and its barrier depends on the cell's size. It was searched with PET-MAD, on which its way between the saddles rests. The other methods have only the saddle that is highest in the main one.", "known_errors": ["The checks against measurements give mean differences, for r²SCAN+rVV10 unless another method is named. Our marks were set beforehand. A value's is in brackets, and changes between compositions or stresses have to be within 50% of their size, with 80% going the right way.", "The polarisation by the tetragonal route, against spontaneous ones inferred from Y-doped HfO2 films: 12% off on 3 values (mark 20%). This met our marks.", "That polarisation, against √3 times the remanent one of (111) HfO2 films with Ce, Y or Zr: 2.1 times as large on 5 values (mark 20%); the changes are 46% off; 2 of 2 go the right way. This missed our marks. A remanent value counts only the part of a film that is polar and switches.", "The steepest slope of a uniform reversal's energy against its polarisation, on the route where it's least, against the coercive fields along c of (111) HfO2 films with Ce, Y or Zr: 7.7 times as large on 5 values (mark 50%). This missed our marks. Films switch by nuclei and moving walls.", "Barriers have no measured values. Other dopants weren't checked, nor the effects of vacancies or strain.", "VASP's r²SCAN+rVV10 differs by 4% on 22 barriers (of 74 meV per formula unit on average).", "In undoped crystals, on 24 barriers (of 106 meV per formula unit on average), the differences from the RPA are 5% for r²SCAN+rVV10, 7% for r²SCAN, 5% for PBEsol, 9% for LDA and 12% for HSE06.", "The free path is searched twice, the second time harder, and the lower sound one is kept. ", "Our DFT code warns that the Berry phases' mesh is coarse, but 2×2×4 k-points changed 15 polarisations by 0.3% at most.", "Another quasi-random arrangement of the dopants changed 48 uniform barriers by 11% on average, and 37 meV per formula unit at most."], "starting_state": {"r²SCAN+rVV10": {"a_b_c_A": [5.347, 5.113, 5.136], "volume_per_cation_site_A3": 35.1, "by_element": {"Bi": {"coordination": 5.6, "bond_A": 2.287, "bader_charge_e": 1.97}, "Zr": {"coordination": 6.4, "bond_A": 2.136, "bader_charge_e": 2.68}, "O": {"coordination": 3.2, "bond_A": 2.146, "bader_charge_e": -1.34}}, "mean_anion_shifts_from_fluorite_A": {"tetragonal_along_a": 0.381, "polar_along_c": 0.248, "antipolar_along_c": 0.267}}, "gap_eV": {"r²SCAN+rVV10": 2.85, "HSE06": 3.59}}, "uniform_reversal": {"by the tetragonal structure": {"motion": "The threefold oxygens go back through their fluorite sites, and the same layers end polar.", "no_band_to_a_reversed_state": "In r²SCAN+rVV10 the reversed state relaxed to a structure nearer to the tetragonal phase. It ended 0.31 Å rms from the pure tetragonal phase, with 3 atoms over 0.7 Å from its sites, and 15% of the way to the polar phase.", "r²SCAN+rVV10": {"tetragonal_minimum": "a distorted one, in which only 38% of the Hf and Zr that could have eight bonds keep them", "anions'_mean_travel_against_the_cations_A": 0.233, "effective_charge_of_an_anion_over_that_travel_e": -1.93, "images": {"charge_switched_uC_per_cm2": [0.0, 5.6, 11.4, 17.0, 25.2, 33.1, 39.7], "energy_meV_per_formula_unit": [0.0, 6.2, 16.6, 21.3, 13.6, -0.4, -7.2], "largest_force_left_eV_per_A": 0.03}}, "top": {"r²SCAN+rVV10": {"a_b_c_A": [5.31, 5.144, 5.145], "volume_per_cation_site_A3": 35.14, "by_element": {"Bi": {"coordination": 5.5, "bond_A": 2.283, "bader_charge_e": 1.97}, "Zr": {"coordination": 6.2, "bond_A": 2.131, "bader_charge_e": 2.69}, "O": {"coordination": 3.1, "bond_A": 2.142, "bader_charge_e": -1.34}}, "mean_anion_shifts_from_fluorite_A": {"tetragonal_along_a": 0.332, "polar_along_c": 0.142, "antipolar_along_c": 0.149}}, "gap_eV": {"r²SCAN+rVV10": 3.01, "HSE06": 3.78}}}, "with the layers changing roles": {"motion": "The spacer layers turn polar as the polar ones turn into spacers. Halfway is the Pbcn structure, or the tetragonal one where the antipolar shift vanishes.", "no_band_to_a_reversed_state": "In r²SCAN+rVV10 the reversed state relaxed to a structure nearer to the tetragonal phase. It ended 0.31 Å rms from the pure tetragonal phase, with 3 atoms over 0.7 Å from its sites, and 15% of the way to the polar phase."}, "across the cation planes": {"motion": "The threefold oxygens go on through a plane of cations, by the Pbcm structure. That moves charge the opposite way to the other two routes.", "barrier_meV_per_formula_unit": {"r²SCAN+rVV10": 145.9, "r²SCAN": 160.9, "PBEsol": 145.0, "LDA": 138.0, "HSE06": 182.4}, "polarisation_uC_per_cm2": {"r²SCAN+rVV10": 70.5, "r²SCAN": 72.0, "PBEsol": 70.2, "LDA": 70.0}, "steepest_slope_as_a_field_there_and_back_MV_per_cm": {"r²SCAN+rVV10": [14.4, 12.4], "r²SCAN": [15.4, 13.3], "PBEsol": [14.9, 12.9], "LDA": [14.8, 12.8]}, "reversed_state's_energy_meV_per_formula_unit": {"r²SCAN+rVV10": 28.5, "r²SCAN": 31.6, "PBEsol": 24.4, "LDA": 21.3}, "r²SCAN+rVV10": {"anions'_mean_travel_against_the_cations_A": 0.769, "effective_charge_of_an_anion_over_that_travel_e": -2.07, "images": {"charge_switched_uC_per_cm2": [0.0, 8.2, 19.4, 33.7, 51.4, 73.7, 89.7, 106.4, 121.1, 133.0, 141.0], "energy_meV_per_formula_unit": [0.0, 7.7, 36.0, 80.4, 124.6, 145.9, 134.4, 102.3, 64.3, 37.2, 28.5], "largest_force_left_eV_per_A": 0.05}}, "top": {"r²SCAN+rVV10": {"a_b_c_A": [5.352, 5.064, 5.026], "volume_per_cation_site_A3": 34.05, "by_element": {"Bi": {"coordination": 5.6, "bond_A": 2.297, "bader_charge_e": 1.96}, "Zr": {"coordination": 6.1, "bond_A": 2.131, "bader_charge_e": 2.67}, "O": {"coordination": 3.1, "bond_A": 2.132, "bader_charge_e": -1.33}}, "mean_anion_shifts_from_fluorite_A": {"tetragonal_along_a": 0.384, "polar_along_c": 0.637, "antipolar_along_c": 0.638}}, "gap_eV": {"r²SCAN+rVV10": 2.71, "HSE06": 3.47}}}}, "lowest_free_path_found": {"search": "PET-MAD relaxed 2 paths, towards 1 reversed state. The one that was kept, by its r²SCAN+rVV10 top, began as the route across the cation planes, taken by single rows of oxygen. It has 10 high summits in PET-MAD, of which r²SCAN+rVV10 refined 2.", "barrier_meV_per_formula_unit": {"r²SCAN+rVV10": 62.5, "r²SCAN": 68.2, "PBEsol": 59.4, "LDA": 56.6, "HSE06": 77.0}, "r²SCAN+rVV10": {"barrier_eV_per_cell": 2.0, "barrier_over_the_lowest_uniform_one": 0.43, "rows_of_oxygen_at_the_top": {"under a fifth of the way": 0, "on their way": 4, "over four fifths of the way": 4}}, "top": {"r²SCAN+rVV10": {"a_b_c_A": [5.298, 5.081, 5.149], "volume_per_cation_site_A3": 34.66, "by_element": {"Bi": {"coordination": 5.8, "bond_A": 2.305, "bader_charge_e": 1.97}, "Zr": {"coordination": 6.4, "bond_A": 2.141, "bader_charge_e": 2.68}, "O": {"coordination": 3.3, "bond_A": 2.15, "bader_charge_e": -1.34}}, "mean_anion_shifts_from_fluorite_A": {"tetragonal_along_a": 0.329, "polar_along_c": 0.812, "antipolar_along_c": 0.798}}, "gap_eV": {"r²SCAN+rVV10": 2.92, "HSE06": 3.66}}}, "changes": {"from": "ZrO2, stress-free", "the barrier to uniform reversal across the cation planes, in meV per formula unit": {"r²SCAN+rVV10": 16.8, "r²SCAN": 18.5, "PBEsol": 10.2, "LDA": 7.3, "HSE06": 18.6, "methods_agree_on_the_sign": "yes"}, "the barrier on the lowest free path found, in meV per formula unit": {"r²SCAN+rVV10": 20.3, "r²SCAN": 27.4, "PBEsol": 17.8, "LDA": 18.3, "HSE06": 36.1, "methods_agree_on_the_sign": "yes", "note": "The two paths lead to different reversed states, by different routes, which the methods can rank differently. The two paths differ in kind, as only one has its rows in step at its top."}, "the polarisation that reverses across the cation planes, in μC/cm²": {"r²SCAN+rVV10": 4.0, "r²SCAN": 4.2, "PBEsol": 4.0, "LDA": 3.9, "methods_agree_on_the_sign": "yes"}}, "r²SCAN+rVV10_structure_at_the_top_across_the_cation_planes": {"cell_A": [[10.703, 0.0, 0.0], [0.0, 10.128, 0.0], [0.0, 0.0, 10.053]], "fractional_positions": {"Bi": "0.0116 0.9991 0.9769; 0.2407 0.5081 0.2279; 0.5084 0.5078 0.4839; 0.4929 0.7566 0.7241", "Zr": "0.0115 0.0148 0.4648; 0.9816 0.2469 0.2248; 0.9791 0.2360 0.7141; 0.0090 0.5162 0.9762; 0.0206 0.5091 0.4699; 0.9819 0.7391 0.2202; 0.9878 0.7378 0.7223; 0.2342 0.0126 0.2201; 0.2326 0.0145 0.7241; 0.2616 0.2367 0.9653; 0.2629 0.2319 0.4812; 0.2192 0.4927 0.7338; 0.2664 0.7350 0.9640; 0.2571 0.7632 0.4709; 0.5174 0.0096 0.9729; 0.5161 0.0163 0.4655; 0.4890 0.2415 0.2211; 0.4938 0.2296 0.7260; 0.5162 0.5127 0.9767; 0.4842 0.7423 0.2317; 0.7327 0.0095 0.2254; 0.7401 0.0178 0.7277; 0.7641 0.2412 0.9880; 0.7691 0.2460 0.4703; 0.7268 0.5083 0.2298; 0.7407 0.5145 0.7216; 0.7632 0.7360 0.9812; 0.7720 0.7414 0.4696", "O": "0.1377 0.1732 0.1067; 0.1268 0.1597 0.3489; 0.1214 0.1430 0.5996; 0.1272 0.1559 0.8420; 0.0464 0.4288 0.2494; 0.1996 0.4200 0.4938; 0.0446 0.4212 0.7229; 0.1846 0.4198 0.9420; 0.1296 0.6416 0.0999; 0.1245 0.6542 0.3502; 0.1414 0.6451 0.6004; 0.1204 0.6501 0.8491; 0.0552 0.9267 0.2289; 0.1940 0.9415 0.4624; 0.0595 0.9205 0.7281; 0.2095 0.9217 0.9862; 0.3761 0.1046 0.0980; 0.3709 0.1041 0.3420; 0.3774 0.0999 0.5959; 0.3773 0.1052 0.8490; 0.4313 0.3180 0.4236; 0.3186 0.3232 0.7175; 0.4246 0.3382 0.0221; 0.3809 0.6196 0.0914; 0.3682 0.6194 0.3591; 0.3667 0.5880 0.8358; 0.3078 0.8330 0.2407; 0.4424 0.8323 0.4764; 0.2941 0.8295 0.7054; 0.4441 0.8276 0.9515; 0.6221 0.1488 0.1016; 0.6252 0.1501 0.3453; 0.6259 0.1529 0.5933; 0.6260 0.1580 0.8569; 0.5445 0.4327 0.2227; 0.6900 0.4243 0.4542; 0.5645 0.4133 0.7484; 0.6884 0.4210 0.0017; 0.6216 0.6537 0.1008; 0.6236 0.6548 0.3501; 0.6577 0.6483 0.5994; 0.6357 0.6401 0.8545; 0.5531 0.9260 0.2189; 0.6900 0.9235 0.4655; 0.5585 0.9526 0.7413; 0.6986 0.9249 0.9792; 0.8634 0.1083 0.1074; 0.8747 0.1021 0.3488; 0.8752 0.0948 0.5959; 0.8653 0.1236 0.8453; 0.8012 0.3251 0.2415; 0.9491 0.3223 0.4763; 0.8053 0.3291 0.6920; 0.9398 0.3335 0.0016; 0.8692 0.5925 0.1055; 0.8742 0.6037 0.3502; 0.8910 0.6031 0.5979; 0.8746 0.5968 0.8493; 0.8065 0.8261 0.2217; 0.9505 0.8285 0.4703; 0.8133 0.8349 0.7280; 0.9492 0.7946 0.9904"}}, "run_times": ["tighter r²SCAN+rVV10 relaxations of the phases in our DFT code, 12 runs (94 atoms): 51 to 232 s each on 8 vCPUs (AMD EPYC, Intel Xeon).", "one route's r²SCAN+rVV10 relaxations and elastic bands in our DFT code, with starts and steps from PET-MAD, 3 runs (94 atoms): 480 to 1,563 s each on 8 vCPUs (AMD EPYC).", "a search for paths with PET-MAD, and its r²SCAN+rVV10 saddles in our DFT code, 2 runs (94 atoms): 917 to 990 s each on 16 vCPUs (AMD EPYC).", "r²SCAN+rVV10 single points in our DFT code, with a search for lower electronic states and Bader charges (94 atoms): 703 s on 16 vCPUs (AMD EPYC).", "the phases, bands and saddle relaxed again in r²SCAN, in our DFT code, with steps from PET-MAD (94 atoms): 827 s on 8 vCPUs (AMD EPYC).", "tighter r²SCAN relaxations of the phases in our DFT code (94 atoms): 463 s on 8 vCPUs (Intel Xeon).", "r²SCAN single points in our DFT code, with a search for lower electronic states (94 atoms): 393 s on 16 vCPUs (AMD EPYC).", "the phases, bands and saddle relaxed again in PBEsol, in our DFT code, with steps from PET-MAD (94 atoms): 556 s on 8 vCPUs (AMD EPYC).", "tighter PBEsol relaxations of the phases in our DFT code (94 atoms): 335 s on 8 vCPUs (Intel Xeon).", "PBEsol single points in our DFT code, with a search for lower electronic states (94 atoms): 84 s on 16 vCPUs (AMD EPYC).", "the phases, bands and saddle relaxed again in LDA, in our DFT code, with steps from PET-MAD (94 atoms): 760 s on 8 vCPUs (AMD EPYC).", "tighter LDA relaxations of the phases in our DFT code (94 atoms): 119 s on 8 vCPUs (AMD EPYC).", "LDA single points in our DFT code, with a search for lower electronic states (94 atoms): 83 s on 16 vCPUs (AMD EPYC).", "HSE06 single points in our DFT code, with a search for lower electronic states (94 atoms): 49 s on one H200.", "r²SCAN+rVV10 single points in our DFT code, with a search for lower electronic states and Berry phases (94 atoms): 620 s on 16 vCPUs (AMD EPYC).", "r²SCAN single points in our DFT code, with a search for lower electronic states and Berry phases (94 atoms): 334 s on 16 vCPUs (AMD EPYC).", "PBEsol single points in our DFT code, with a search for lower electronic states and Berry phases (94 atoms): 100 s on 16 vCPUs (AMD EPYC).", "LDA single points in our DFT code, with a search for lower electronic states and Berry phases (94 atoms): 104 s on 16 vCPUs (AMD EPYC).", "r²SCAN+rVV10 single points in our DFT code, with a search for lower electronic states, 2 runs (94 atoms): 129 to 164 s each on 16 vCPUs (AMD EPYC)."]}